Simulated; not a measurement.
{"formula": "LiBaLaTe3", "space_group": "Cmcm", "property": "band gap", "method": {"name": "HSE06, without phonons or spin–orbit coupling, but for the values that name the coupling", "program": "dft", "known_error": "In our tests on 150 semiconductors to which it gave 1 to 4 eV, HSE06 missed the measured gap by 0.3 eV on average, and was up to about 1 eV too narrow in ionic ones."}, "notes": ["The change that spin–orbit coupling makes to the gap is from HSE06 made self-consistent with it.", "In our tests on 16 gaps under 4 eV, HSE06 with the coupling was 0.2 eV narrower than measured on average, and it can be 1 eV narrower in an ionic crystal.", "Coordinates of k are in the reciprocal axes of the conventional cell."], "structure": {"cell": {"a": 4.649, "b": 14.921, "c": 11.92}, "sites": [["Li", "4c", 0, 0.4727, 0.25], ["Ba", "4c", 0, 0.7502, 0.25], ["La", "4a", 0, 0, 0], ["Te", "4c", 0, 0.0765, 0.25], ["Te", "8f", 0, 0.3597, 0.0663]], "relaxed_in": "r²SCAN+rVV10", "starting_structure": "a calculated one from the Alexandria database"}, "values": {"band_gap_eV": 1.74, "gap_type": "indirect", "valence_top_at": "Γ", "conduction_bottom_at": "zone-boundary point k = (0, 1, 0)", "least_direct_gap_eV": 1.94, "least_direct_gap_at": "zone-boundary point k = (0, 1, 0)", "band_gap_with_spin_orbit_eV": 1.47, "least_direct_gap_with_spin_orbit_eV": 1.8}, "ground_state": {"method": "r²SCAN+rVV10", "program": "dft", "energy_above_hull_meV_per_atom": 0, "band_gap_eV": 1.49, "band_gap_with_spin_orbit_eV": 1.25, "magnetic_order": "none"}, "run_times": {"this_property": ["HSE06 single point (12 atoms, 48 k-points): 36 s on 32 vCPUs (Intel Xeon).", "HSE06 single point (12 atoms, 12 k-points): 23 s on 16 vCPUs (Intel Xeon).", "HSE06+SOC single point (12 atoms, 12 k-points): 71 s on 16 vCPUs (Intel Xeon).", "Together these used 44 vCPU-minutes."]}}